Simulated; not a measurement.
{"formula": "Hf4SnC2S", "space_group": "P-6m2", "property": "plasma frequency and Fermi velocity", "method": {"name": "r²SCAN", "program": "The DFT code and BoltzTraP2 26.3.1", "known_error": "In our tests on 28 metals, its plasma frequencies missed the measured ones by 13% in the median and were mostly too high, most of all in the magnets Fe and FeSn, at 1.7 and 2.6 times the measured."}, "notes": ["BoltzTraP2 interpolated the bands from 882 irreducible k-points. The sums over the Fermi surface are at 300 K, without spin–orbit coupling. The plasma frequency is Drude's, unscreened. All electrons are taken to have one mean free path λ, which isn't calculated. Correlations that make electrons heavier are left out."], "values": {"plasma_frequency_eV": 3.98, "rms_fermi_velocity_1e5_m_per_s": 5.61, "resistivity_times_mean_free_path_1e-16_ohm_m2": 18.1, "lowest_plasma_frequency_eV": 2.44, "highest_plasma_frequency_eV": 4.56, "resistivity_times_mean_free_path_along_best_axis_1e-16_ohm_m2": 14.3, "resistivity_times_mean_free_path_along_worst_axis_1e-16_ohm_m2": 39.8}, "structure": {"cell": {"a": 3.349, "c": 13.253}, "sites": [["Hf", "2g", 0, 0, 0.3639], ["Hf", "2h", "1/3", "2/3", 0.1801], ["Sn", "1a", 0, 0, 0], ["C", "2i", "2/3", "1/3", 0.2719], ["S", "1d", "1/3", "2/3", 0.5]], "relaxed_in": "r²SCAN", "starting_structure": "a calculated one from the Open Quantum Materials Database"}, "ground_state": {"method": "r²SCAN", "program": "dft", "energy_above_hull_meV_per_atom": 0, "magnetic_order": "none"}, "notes_on_the_results": {"notes": ["The plasma frequency is 4.56 eV in the ab plane and 2.44 along c, with a root mean square of 3.98. On their own k-mesh, these sums have 0.31 states per eV and atom at the Fermi level.", "The resistivity times λ is 14.3 × 10⁻¹⁶ Ω m² in the ab plane and 39.8 along c, with a harmonic mean of 18.1."]}, "run_times": {"this_property": ["r²SCAN single point with band energies, 2 runs (8 atoms, 432 k-points): 19 s (bands at 72 k-points) and 27 s (bands at 132 k-points) on 4 vCPUs (AMD EPYC).", "r²SCAN single point with band energies, 5 runs (8 atoms, 432 k-points): from 14 s (bands at 300 k-points) to 28 s (bands at 882 k-points) on 16 vCPUs (AMD EPYC), summing to 1.7 min.", "BoltzTraP2, band interpolation and Boltzmann transport, 4 runs (8 atoms, 5 bands): from 6 s (132 irreducible k-points) to 17 s (882 irreducible k-points) on 4 vCPUs (AMD EPYC), summing to 41 s.", "Together these used 33 vCPU-minutes."]}}